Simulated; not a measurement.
{"formula": "TiSe2", "space_group": "R-3m", "property": "optical response and colour of a metal", "method": {"name": "r²SCAN+rVV10", "program": "dft", "known_error": "In our tests on 21 metals, its reflectance near 633 nm missed the measured one by 4 percentage points in the median, but by 19 to 28 in copper, TiN and AuAl₂, and in an earlier test by 38 in VN."}, "notes": ["The spectrum is that of independent particles, without local fields or spin–orbit coupling. The free electrons' damping isn't calculated, but taken as 0.1 eV. The transitions between bands are smeared by 0.1 eV, and their lifetimes, which would smooth peaks and dips, are left out.", "A reflectance is a flat surface's at normal incidence, and the colour is that of its mirror reflection in daylight. They and ε are means over polarisations. The film is free-standing and has that mean ε, and the sunlight is AM1.5G. The sphere is far smaller than the wavelength, and a value for a range is a mean over photon energy. The dip is the lowest clear local minimum from 390 to 750 nm, and its place is only rough.", "Local fields would change ε most for light polarised perpendicular to its layers.", "The lowest plasmon is taken as the first energy at which ε₁ rises through zero with an ε₂ under 2, or under 5 if that zero is sharp. The strongest peak of energy loss can lie far higher."], "caution": "The crystal's structure or ground state is in some doubt; see the notes after the results.", "structure": {"cell": {"a": 3.541, "c": 18.834}, "sites": [["Ti", "3a", 0, 0, 0], ["Se", "6c", 0, 0, 0.2524]], "relaxed_in": "r²SCAN+rVV10", "starting_structure": "a calculated one from the Alexandria database"}, "values": {"unscreened_plasma_energy_of_free_electrons_eV": 1.79, "least_unscreened_plasma_energy_over_polarisations_eV": 0.62, "polarisation_of_plasmon_and_onset": "across c", "lowest_plasmon_eV": 6.83, "interband_onset_eV": null, "reflectance_percent": {"450 nm": 28, "550 nm": 29, "633 nm": 47, "650 nm": 50}, "permittivity_at_633_nm": {"ε1": -0.9, "ε2": 7.8}, "dip_in_reflectance": {"wavelength_nm": 500, "reflectance_percent": 22}, "interband_ε2": {"0.5 eV": 1.4, "0.75 eV": 10, "1 eV": 12, "1.25 eV": 13, "1.5 eV": 32, "2 eV": 7.1, "3 eV": 5.8, "5 eV": 8.6}, "plasmonic_quality_−ε1/ε2_at_633_nm": 0.12, "colour_CIELAB": {"L*": 63, "a*": 18, "b*": 7, "C*": 19}, "sunlight_absorbed_by_an_opaque_piece_percent": 59, "daylight_through_a_10_nm_film_percent": 59, "width_of_hyperbolic_range_eV": 0.06, "absorption_of_a_small_sphere_in_water_um2_per_um3": {"400 to 700 nm": 16, "700 to 1350 nm": 3.5}, "mean_interband_ε2_from_800_to_2500_nm": 14}, "measured": ["Measured on TiSe2 (P-3m1): plasma energy 0.992 eV (single crystal, in the basal plane, 300 K, Drude-Lorentz fit to infrared reflectance)."], "ground_state": {"method": "r²SCAN+rVV10", "program": "dft", "energy_above_hull_meV_per_atom": 11, "magnetic_order": "none"}, "notes_on_the_results": {"notes": ["The free electrons' plasma energy is 1.79 eV (2.2 across c and 0.6 along c). The plasmon is given for light polarised across c, where the crystal conducts best. That polarisation's ε₁ first rises through zero at 0.42 eV, but with an ε₂ of 6.4 that is too damped to count as a plasmon. The lowest zero that is sharp, or has little loss, is the plasmon at 6.83 eV. By axis, the lowest plasmons are: 6.83 eV (a zero at 0.42 eV is too damped) across c and none under 8 eV (a zero at 0.16 eV is too damped) along c.", "Up to 8 eV, the mean ε₂ of the transitions between bands has local peaks of 32 at 1.5 eV, 14 at 4.0 eV and 6.5 at 5.8 eV. For light polarised across c, the ε₂ of the transitions between bands is already over 1 at 0.3 eV, the lowest energy that is looked at, so no onset is given. A clear window, in which it stays under 1 just above the plasmon, is looked for only where the plasmon lies under 5 eV.", "At 633 nm, by axis, ε is −5.4 + 8.7i across c and 8.0 + 6.0i along c. Depending on the polarisation, it reflects 57% across c and 29% along c, a contrast of 27 points by the unrounded values.", "Between 0.5 and 5 eV, a small sphere of it in water absorbs with its most prominent peak at 2.14 eV, where its cross-section for each volume is 26 μm² per μm³ and ε is −1.5 + 6.0i for the polarisation that absorbs most. By 5 eV that cross-section has risen further, to 60. The sphere's plasmon needs ε₁ near −3.5 and a small ε₂.", "From 0.3 eV, the lowest energy that is looked at, to 0.36 eV the crystal is hyperbolic: ε₁ is negative for one polarisation and positive for another, and in both larger in size than ε₂. The loss matters least at 0.30 eV, where ε is −28 + 17i across c and 7.2 + 1.3i along c. Its upper end is set by the negative ε₁, and just beyond it ε is −8.8 + 8.8i across c.", "The remaining notes are on the crystal's structure and ground state.", "The crystal's relaxation began in space group C2/m with 3 atoms in the primitive cell, and ended within 0.03 Å of the higher symmetry of space group R-3m.", "The crystal lies 11 meV per atom above another structure of this formula, in space group P-3m1."]}, "run_times": {"this_property": ["r²SCAN+rVV10 single point with independent-particle optics (3 atoms, 864 k-points, 25 empty bands): 34 min on 4 vCPUs (AMD EPYC)."]}}